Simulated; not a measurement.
{"material": "amorphous SiO₂/largely crystalline HfO₂ with an oxide layer of 50% Mo and 50% Y", "family": "dipole layers between amorphous silica and largely crystalline hafnia", "design": {"dopant": "Y", "codopant": "Mo", "share": 50}, "added_cations_1e14_per_cm2": {"Mo": 3.63, "Y": 3.63}, "method": "Learned potentials made this structure. NEP89 quenched the two films, and PET-MAD relaxed them, and then, with every mass set to 25 u, melted the middle of the stack at 5000 K, held it at 3200 K for 4.5 ps, cooled it to 1400 K in 9 ps and then to 100 K, and relaxed it. r²SCAN at 500 eV (PAW, Γ point, dipole correction) then relaxed it for up to 12 steps, towards 0.12 eV/Å. Atoms tagged 0 stayed where the potentials put them, and those tagged 2 moved as one body. The undoped stacks' and crystalline oxides' values were calculated beforehand in the DFT code, with the same PAW files. A threshold shift is the vacuum step of a blank, which is the same stack with a layer of HfO₂, less this stack's.", "check_against_measurements": "This method missed its check: for six elements, differences between mean shifts were 0.32 V off, where 0.25 was allowed and predicting no change gives 0.44. That supports a large change's direction, and not its size. The other quantities are unchecked. No measured shift was compared for Mo. Measured with Y alone, in other stacks: −0.14 V for 0.1 nm of its oxide, and −0.22 V for 0.7 nm (Zheng et al., IEEE Transactions on Electron Devices, 2022).", "limits": "There is no silicon channel, gate metal or fixed charge, and the layer was put at the interface by hand. The potentials have no explicit long-range electrostatics. PET-MAD's energies favour large dipoles more than r²SCAN's do, so it probably exaggerates differences between layers. The slab's free faces can set its gap. The melt's height is fixed by an assumed volume for each oxide, which the added thickness mostly repeats.", "note": "This is one small glass. Its step scatters from glass to glass by 0.6 to 1.2 V, depending on the layer, so only the mean of many is a prediction. A state's shares are as the DFT code divides it among the atoms, and another division would give other shares.", "zero_of_the_shifts": "The blank only adds HfO₂ to HfO₂, which should shift nothing, yet its vacuum step lies 0.26 ± 0.05 V from that of the stack with no layer, for an unknown cause. So the zero of these shifts is unsure by about that much, and those from the blank were mostly more negative than the measured ones. This layer's mean shift is negative from the blank and positive from the stack with no layer, so the calculation doesn't show which way it moves a threshold.", "threshold_shift_of_all_cells_V": {"mean": -0.226, "standard_error": 0.074, "cells": 128, "mean_from_the_stack_with_no_layer": 0.039}, "r2SCAN": {"vacuum_step_hafnia_less_silica_eV": -1.991, "slab_gap_eV": 3.252, "highest_filled_state_shares": {"O": 0.96, "Si": 0.04, "Hf": 0.0, "Y": 0.0, "Mo": 0.0}, "lowest_empty_state_shares": {"O": 0.4, "Si": 0.0, "Hf": 0.06, "Y": 0.01, "Mo": 0.53}, "threshold_shift_V": 1.041, "largest_force_left_eV_per_angstrom": 0.098, "dopants": {"Mo": {"effective_coordination_number": 3.94, "oxygen_bond_angstrom": 1.774, "share_of_its_oxygens_on_Si": 0.06, "share_of_its_oxygens_on_Hf": 0.38}, "Y": {"effective_coordination_number": 6.01, "oxygen_bond_angstrom": 2.295, "share_of_its_oxygens_on_Si": 0.14, "share_of_its_oxygens_on_Hf": 0.48}}, "Si_O_Si_bridges": 47, "oxygens_on_one_Si": 3, "O_O_bonds": 0}, "structure_from_the_learned_potentials": {"cell_angstrom": [10.5, 10.5, 30.0], "elements": "O O O O Si O O Si O O O Si O O Si O O Si O O O O O O O O O O Si O Si O Si O O Si O Si O O O O Si O Si O O Si O O Si Si Si O O Si O O O O O Si Si O Si Si O Si Si Si O O O O O O O O O O Hf Hf Hf Hf Hf O Hf O O Hf Hf O O O O O O O O Hf O O O Hf Hf O Hf O O Hf Hf O Hf O O Hf O O O O O O Hf O O Hf Hf Hf O O Hf Hf Hf O Hf O O O O O O O O O O Y Mo Y O O O O O Mo O O O Mo O O O O O Y O Mo Y O O O", "tags": "01000010101100001000110010110110011101110110101010101000111111100011011021212121222121112212122222112212122111122221211112211211211122221111122111111111111111111111111111", "positions_angstrom": [[1.927, 1.31, 7.656], [8.68, 9.738, 15.562], [3.949, 4.829, 5.885], [0.362, 1.265, 5.536], [1.901, 1.433, 6.024], [4.692, 8.739, 5.401], [5.245, 5.924, 13.859], [2.369, 4.428, 6.015], [1.004, 1.286, 12.067], [0.579, 6.617, 7.459], [0.452, 6.531, 11.781], [4.052, 5.199, 12.942], [9.398, 4.539, 7.236], [5.057, 4.369, 8.086], [8.849, 8.543, 6.081], [2.846, 0.21, 5.509], [0.993, 9.07, 11.921], [0.757, 1.27, 8.773], [10.086, 7.746, 5.36], [2.122, 8.178, 5.88], [8.537, 8.863, 13.025], [8.741, 5.111, 11.499], [7.41, 8.107, 5.448], [7.438, 3.297, 8.462], [5.308, 2.72, 10.136], [5.612, 6.641, 6.695], [4.816, 7.777, 9.426], [2.411, 7.589, 10.272], [5.364, 5.053, 6.655], [0.545, 3.917, 11.924], [4.486, 2.619, 11.54], [6.166, 9.104, 7.519], [8.04, 3.655, 6.984], [2.917, 2.888, 11.214], [0.124, 5.117, 9.581], [8.903, 8.024, 9.235], [9.86, 1.13, 7.968], [1.561, 10.454, 11.263], [3.122, 0.054, 11.093], [0.778, 2.556, 9.741], [2.357, 2.89, 5.462], [8.148, 9.049, 10.254], [7.559, 5.954, 10.767], [6.804, 4.389, 6.174], [1.332, 2.681, 11.265], [1.598, 4.3, 7.471], [4.362, 8.641, 11.852], [5.981, 8.136, 6.212], [6.423, 9.856, 12.109], [1.528, 5.65, 5.26], [4.779, 10.211, 11.389], [9.491, 1.085, 6.381], [6.071, 3.809, 9.233], [8.904, 10.156, 5.929], [3.611, 9.394, 7.707], [0.962, 7.053, 5.942], [4.922, 1.2, 12.194], [10.434, 8.008, 9.697], [8.202, 6.579, 9.427], [0.921, 0.012, 9.764], [6.396, 4.974, 10.305], [7.551, 8.728, 11.752], [3.951, 7.496, 10.789], [8.875, 8.168, 7.655], [4.966, 9.235, 8.598], [0.256, 5.11, 7.974], [4.003, 6.064, 11.566], [10.322, 5.155, 11.18], [3.306, 9.262, 6.108], [0.956, 7.789, 10.896], [5.247, 10.29, 9.78], [8.444, 2.309, 6.161], [2.624, 6.629, 24.677], [2.458, 0.464, 21.021], [2.62, 1.38, 24.68], [3.803, 3.148, 19.846], [6.122, 9.07, 24.736], [9.57, 5.267, 21.104], [4.369, 1.42, 22.726], [2.766, 1.382, 16.811], [9.623, 5.258, 23.206], [4.372, 2.673, 24.31], [0.873, 7.922, 24.308], [8.827, 5.83, 17.246], [7.871, 7.922, 24.308], [3.505, 9.215, 17.128], [0.702, 6.38, 20.63], [9.815, 0.21, 21.143], [7.871, 1.422, 22.725], [0.872, 2.672, 24.309], [0.495, 2.069, 20.703], [2.623, 9.07, 24.74], [0.54, 0.926, 19.091], [0.874, 4.144, 22.92], [0.868, 1.421, 22.724], [2.623, 3.821, 24.738], [9.621, 6.626, 24.678], [7.869, 6.672, 22.723], [1.24, 6.203, 18.746], [2.353, 7.55, 17.619], [6.12, 6.629, 24.678], [9.622, 3.818, 24.731], [8.968, 1.364, 13.743], [2.625, 0.008, 23.211], [1.037, 9.602, 20.198], [6.122, 1.38, 24.68], [6.122, 5.258, 23.207], [9.087, 2.637, 20.538], [10.142, 8.054, 20.644], [7.883, 7.688, 20.562], [4.614, 1.56, 20.574], [7.872, 9.395, 22.92], [6.122, 0.009, 23.21], [9.623, 9.066, 24.731], [6.123, 3.82, 24.735], [7.864, 0.86, 20.441], [4.37, 6.67, 22.721], [6.125, 0.184, 21.164], [6.252, 5.275, 21.099], [1.125, 3.551, 19.531], [4.611, 0.424, 18.904], [4.372, 4.143, 22.92], [4.372, 7.92, 24.308], [1.015, 8.974, 18.29], [2.391, 4.3, 17.073], [7.873, 2.673, 24.308], [4.179, 7.108, 20.674], [7.748, 4.282, 20.302], [4.372, 9.393, 22.921], [3.851, 6.417, 18.821], [1.204, 5.125, 15.239], [2.821, 4.619, 18.983], [9.624, 0.008, 23.208], [0.876, 9.394, 22.921], [2.623, 5.258, 23.208], [7.872, 4.145, 22.919], [6.517, 2.531, 20.264], [8.164, 6.251, 19.189], [7.422, 2.324, 15.761], [5.938, 7.95, 20.576], [2.618, 5.515, 21.058], [9.622, 1.376, 24.681], [0.871, 6.669, 22.723], [7.798, 1.053, 18.304], [10.224, 4.509, 16.797], [9.339, 9.74, 17.617], [10.39, 1.217, 14.757], [7.172, 10.459, 14.286], [10.147, 5.986, 14.5], [4.338, 6.868, 16.359], [6.169, 8.41, 14.914], [8.126, 9.392, 19.572], [5.308, 2.523, 17.486], [4.143, 0.366, 17.154], [2.715, 5.125, 13.832], [0.865, 2.744, 14.895], [7.099, 5.943, 16.164], [5.72, 6.801, 15.354], [10.012, 1.203, 16.546], [7.02, 7.169, 11.694], [4.792, 3.788, 12.618], [9.427, 7.623, 16.869], [0.754, 10.204, 14.514], [9.993, 8.138, 14.582], [5.427, 0.341, 15.938], [7.026, 2.467, 17.415], [0.911, 2.654, 17.423], [2.467, 8.157, 20.535], [1.606, 7.003, 15.935], [7.757, 3.989, 18.19]]}, "structure_after_r2SCAN": {"cell_angstrom": [10.5, 10.5, 30.0], "elements": "O O O O Si O O Si O O O Si O O Si O O Si O O O O O O O O O O Si O Si O Si O O Si O Si O O O O Si O Si O O Si O O Si Si Si O O Si O O O O O Si Si O Si Si O Si Si Si O O O O O O O O O O Hf Hf Hf Hf Hf O Hf O O Hf Hf O O O O O O O O Hf O O O Hf Hf O Hf O O Hf Hf O Hf O O Hf O O O O O O Hf O O Hf Hf Hf O O Hf Hf Hf O Hf O O O O O O O O O O Y Mo Y O O O O O Mo O O O Mo O O O O O Y O Mo Y O O O", "tags": "01000010101100001000110010110110011101110110101010101000111111100011011021212121222121112212122222112212122111122221211112211211211122221111122111111111111111111111111111", "positions_angstrom": [[1.927, 1.31, 7.656], [9.064, 10.288, 15.17], [3.949, 4.829, 5.885], [0.362, 1.265, 5.536], [1.901, 1.433, 6.024], [4.692, 8.739, 5.401], [5.41, 6.048, 13.591], [2.369, 4.428, 6.015], [1.045, 1.337, 12.04], [0.579, 6.617, 7.459], [0.464, 6.556, 11.796], [4.188, 5.259, 12.79], [9.398, 4.539, 7.236], [5.057, 4.369, 8.086], [8.849, 8.543, 6.081], [2.846, 0.21, 5.509], [0.985, 9.089, 11.955], [0.757, 1.27, 8.773], [10.086, 7.746, 5.36], [2.122, 8.178, 5.88], [8.673, 9.045, 12.808], [8.781, 5.099, 11.511], [7.41, 8.107, 5.448], [7.438, 3.297, 8.462], [5.35, 2.711, 10.121], [5.612, 6.641, 6.695], [4.834, 7.772, 9.379], [2.42, 7.645, 10.29], [5.364, 5.053, 6.655], [0.625, 3.96, 11.898], [4.526, 2.617, 11.514], [6.166, 9.104, 7.519], [8.04, 3.655, 6.984], [2.965, 2.884, 11.16], [0.156, 5.144, 9.581], [8.914, 8.012, 9.212], [9.86, 1.13, 7.968], [1.581, 10.476, 11.288], [3.142, 0.013, 11.201], [0.781, 2.572, 9.721], [2.357, 2.89, 5.462], [8.097, 9.07, 10.121], [7.61, 5.945, 10.764], [6.804, 4.389, 6.174], [1.379, 2.716, 11.221], [1.598, 4.3, 7.471], [4.44, 8.599, 11.823], [5.981, 8.136, 6.212], [6.467, 9.896, 11.984], [1.528, 5.65, 5.26], [4.808, 10.2, 11.385], [9.491, 1.085, 6.381], [6.084, 3.821, 9.226], [8.904, 10.156, 5.929], [3.611, 9.394, 7.707], [0.962, 7.053, 5.942], [4.967, 1.205, 12.181], [10.428, 8.041, 9.726], [8.261, 6.55, 9.422], [0.967, 0.025, 9.781], [6.438, 4.975, 10.307], [7.596, 8.774, 11.643], [3.979, 7.498, 10.732], [8.875, 8.168, 7.655], [4.966, 9.235, 8.598], [0.256, 5.11, 7.974], [4.076, 6.015, 11.364], [10.356, 5.17, 11.171], [3.306, 9.262, 6.108], [0.964, 7.814, 10.904], [5.196, 10.309, 9.764], [8.444, 2.309, 6.161], [3.101, 7.208, 24.245], [2.969, 1.0, 20.626], [3.097, 1.959, 24.248], [4.279, 3.681, 19.422], [6.599, 9.648, 24.303], [10.023, 5.841, 20.672], [4.846, 1.999, 22.293], [3.205, 1.837, 16.332], [10.1, 5.837, 22.773], [4.849, 3.252, 23.877], [1.35, 8.501, 23.875], [9.18, 6.225, 16.62], [8.348, 8.501, 23.875], [3.91, 9.696, 16.684], [1.171, 6.917, 20.191], [10.285, 0.767, 20.709], [8.348, 2.001, 22.292], [1.349, 3.251, 23.876], [0.944, 2.617, 20.297], [3.1, 9.649, 24.307], [1.104, 1.44, 18.72], [1.351, 4.722, 22.487], [1.345, 2.0, 22.291], [3.099, 4.4, 24.305], [10.098, 7.205, 24.245], [8.346, 7.251, 22.29], [1.705, 6.71, 18.316], [2.731, 8.034, 17.133], [6.597, 7.208, 24.245], [10.099, 4.397, 24.298], [9.187, 1.663, 13.389], [3.101, 0.587, 22.778], [1.513, 10.126, 19.771], [6.599, 1.959, 24.248], [6.599, 5.838, 22.774], [9.547, 3.182, 20.049], [10.618, 8.59, 20.192], [8.333, 8.133, 20.119], [5.032, 2.06, 20.139], [8.349, 9.974, 22.487], [6.599, 0.588, 22.778], [10.1, 9.645, 24.298], [6.6, 4.399, 24.302], [8.306, 1.396, 20.004], [4.847, 7.249, 22.288], [6.573, 0.744, 20.737], [6.751, 5.841, 20.667], [1.607, 4.068, 19.144], [4.973, 0.885, 18.493], [4.849, 4.722, 22.488], [4.849, 8.5, 23.875], [1.431, 9.47, 17.861], [2.756, 4.773, 16.638], [8.349, 3.252, 23.876], [4.642, 7.637, 20.214], [8.205, 4.828, 19.813], [4.849, 9.972, 22.488], [4.286, 6.926, 18.383], [1.429, 5.494, 15.089], [3.266, 5.121, 18.547], [10.101, 0.587, 22.776], [1.353, 9.974, 22.489], [3.099, 5.837, 22.775], [8.348, 4.724, 22.486], [6.963, 3.06, 19.774], [8.588, 6.732, 18.718], [7.82, 2.881, 15.398], [6.397, 8.465, 20.128], [3.092, 6.053, 20.626], [10.099, 1.955, 24.248], [1.348, 7.248, 22.291], [8.139, 1.511, 17.896], [10.636, 4.848, 16.655], [9.697, 10.156, 17.286], [10.533, 1.466, 14.522], [7.417, 10.807, 13.905], [10.091, 6.3, 14.664], [4.492, 7.263, 15.919], [6.434, 8.696, 14.521], [8.556, 9.898, 19.217], [5.649, 2.968, 17.053], [4.571, 0.838, 16.731], [2.834, 5.313, 13.635], [1.016, 3.001, 14.628], [7.247, 6.3, 15.841], [5.914, 7.112, 14.965], [10.297, 1.617, 16.35], [7.127, 7.199, 11.68], [4.85, 3.792, 12.584], [9.652, 8.124, 16.514], [1.028, 10.51, 14.363], [10.256, 8.524, 14.306], [5.89, 0.786, 15.543], [7.378, 2.952, 17.037], [1.348, 2.989, 17.049], [2.936, 8.697, 20.11], [1.816, 7.447, 15.51], [8.105, 4.501, 17.726]]}, "run_times": ["melt and quench of 2 cells with the learned potential PET-MAD, 64 runs (170 atoms): 2,051 to 5,493 s each on 4 vCPUs (AMD EPYC, Intel Xeon).", "r²SCAN relaxation, 128 runs (170 atoms): 131 to 1,350 s each on 16 vCPUs (AMD EPYC, Intel Xeon).", "HSE06 single point, 4 runs (170 atoms): 487 to 845 s each on 16 vCPUs (AMD EPYC, Intel Xeon)."]}